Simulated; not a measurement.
{"formula": "Rb2KCuF6", "space_group": "I4/m", "property": "orbital make-up of the electronic states", "method": {"name": "r²SCAN, with Löwdin's projections of the states", "program": "our DFT code", "known_error": "In our tests on 61 crystals, our DFT code and VASP agreed within 0.05 eV on a centre and 1 point on a share nine times in ten, but another choice of orbitals often changes a share by 10 to 60% of itself, and typically moves a centre by 0.1 eV, or by 0.3 for an early metal's d and 0.7 for a metal's p."}, "notes": ["Our DFT code projects the states on free atoms' orbitals, made orthogonal by Löwdin's method, and our own script averages over energy, so counts and shares are approximate.", "A shell's centre is the mean energy of the middle 80% of its filled states, over all its element's atoms, and its marks are the means around their 10% and 90% points. Its count includes its share of the bonds, so a formally empty shell has one too.", "What a shell has below the lowest energy that is counted, as in the 2s bands of N, O and F, is left out, so its count can be short.", "Energies are from the valence-band top, and states are counted down to −12 eV, or −17 for Rb 4p and K 3p. A shell may have gaps between its marks, so its centre is a mean and needn't be a level. Weight in a distant band can pull a mark far out, and the centre too.", "The shares of the highest filled and the lowest empty state are means over any states that are degenerate with them. Those within 0.3 eV can differ, since a flatter band nearby can outweigh that state.", "The rest of the states lies in shells that aren't named, such as most elements' outer s, or in no orbital, as between the atoms. Most metals' empty p shells aren't projected on, so their neighbours' counts and shares take in part of that weight.", "These states are calculated without spin–orbit coupling, which would split Rb 4p.", "The remaining notes are on the crystal's structure and ground state.", "r²SCAN can choose the wrong magnetic order, or give one to a crystal that really has none."], "caution": "The crystal's structure or ground state is in some doubt; see the notes after the results.", "values": {"filled_shells": {"Rb 4p": {"electrons_per_atom": 6.0, "centre_eV": -7.58, "lower_mark_eV": -7.7, "upper_mark_eV": -7.5}, "K 3p": {"electrons_per_atom": 6.0, "centre_eV": -9.87, "lower_mark_eV": -9.9, "upper_mark_eV": -9.6}, "Cu 3d": {"electrons_per_atom": 8.7, "centre_eV": -2.98, "lower_mark_eV": -5.0, "upper_mark_eV": -0.5}, "F 2p": {"electrons_per_atom": 5.7, "centre_eV": -1.61, "lower_mark_eV": -3.6, "upper_mark_eV": -0.6}}, "shares_within_0.3_eV_of_the_valence_band_top_percent": {"F 2p": 69, "Cu 3d": 28, "the rest": 3}, "shares_within_0.3_eV_of_the_conduction_band_bottom_percent": {"Cu 3d": 57, "F 2p": 40, "the rest": 3}, "shares_of_the_highest_filled_state_percent": {"F 2p": 69, "Cu 3d": 28, "the rest": 3}, "shares_of_the_lowest_empty_state_percent": {"Cu 3d": 58, "F 2p": 39, "the rest": 4}}, "structure": {"cell": {"a": 6.181, "c": 8.779}, "sites": [["Rb", "4d", 0, 0.5, 0.25], ["K", "2a", 0, 0, 0], ["Cu", "2b", 0, 0, 0.5], ["F", "4e", 0, 0, 0.2844], ["F", "8h", 0.2633, 0.3061, 0]], "relaxed_in": "r²SCAN", "starting_structure": "a calculated one from the Alexandria database"}, "ground_state": {"method": "r²SCAN", "program": "our DFT code", "energy_above_hull_meV_per_atom": 0, "magnetic_order": "antiferromagnetic"}, "notes_on_the_results": {"notes": ["The highest energy at which Rb 4p holds most of the states is −7.46 eV, and the next band begins 2.25 eV above that. The highest energy at which K 3p holds most of the states is −9.81 eV, and the next band begins 2.00 eV above that.", "The remaining notes are on the crystal's structure and ground state.", "Without a U, the gap in r²SCAN of a compound with moments on an open d shell can be several times too narrow."]}, "run_times": {"this_property": ["Our DFT code, r²SCAN single point with density of states (20 atoms, 75 k-points, 726-point k-mesh for the density of states, spin-polarised): 1.8 min on 16 vCPUs (AMD EPYC)."]}}